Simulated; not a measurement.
{"formula": "RbK3Na2Cl6", "space_group": "C2/m", "property": "Bader charges", "method": {"name": "r²SCAN+rVV10, with Bader's analysis of the density", "program": "our DFT code", "known_error": "In our tests on over 100 crystals, our DFT code's and VASP's mean charges of an element differed by 0.01 e in the median, and by about 0.3 e at most, in perchlorates, where our DFT code's match a calculation with all the electrons."}, "notes": ["A Bader charge is not an oxidation state: in a salt it's usually smaller, and in an alloy it also counts how the atoms share the space.", "Our own script averages the atoms' charges, and gives any maximum of the density on a bond between two like atoms of a non-metal or metalloid to those atoms.", "The remaining notes are on the crystal's structure and ground state.", "The gap of a halide in r²SCAN+rVV10 is typically 25 to 35% too narrow, by our tests."], "values": {"mean_charges_e": {"Rb": 0.83, "K": 0.85, "Na": 0.89, "Cl": -0.86}, "mean_basin_volumes_Å3": {"Rb": 26.2, "K": 21.1, "Na": 10.1, "Cl": 38.2}}, "structure": {"cell": {"a": 18.722, "b": 4.294, "c": 8.668, "beta": 103.28}, "sites": [["Rb", "2a", 0, 0, 0], ["K", "2c", 0, 0, 0.5], ["K", "4i", 0.3364, 0, 0.1697], ["Na", "4i", 0.3283, 0, 0.6573], ["Cl", "4i", 0.1719, 0, 0.1064], ["Cl", "4i", 0.1726, 0, 0.5697], ["Cl", "4i", 0.4891, 0, 0.7332]], "relaxed_in": "r²SCAN+rVV10", "starting_structure": "a calculated one from the Alexandria database"}, "ground_state": {"method": "r²SCAN+rVV10", "program": "our DFT code", "energy_above_hull_meV_per_atom": 36, "magnetic_order": "none"}, "run_times": {"this_property": ["Our DFT code, r²SCAN+rVV10 single point with Bader charges (12 atoms, 135 k-points): 16 s on 16 vCPUs (Intel Xeon)."]}}